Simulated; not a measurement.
{"formula": "Dy3NiAlS7", "space_group": "P6_3", "property": "phonon spectrum", "method": {"name": "harmonic phonons by finite displacements in r²SCAN", "program": "Our DFT code for the forces and phonopy 4.13 for the interpolation, with our own scripts for the force constants and sums", "known_error": "In our tests of r²SCAN on magnetic insulators, mostly with a U, the highest optical frequency at Γ, without any longitudinal shift, was typically 1% from the measured one and at worst 35% (17 crystals), and the entropy, which lacks the spins' part, up to 22% too low (4)."}, "notes": ["The force constants are from frozen waves at 4 distinct wavevectors, on a superlattice that is at least 12 Å across.", "The LO–TO splitting is from Born charges and ε∞ found by perturbation theory in our DFT code with PBEsol+U, on the crystal as relaxed in PBEsol+U, with a U of 6.2 eV on Ni, so the longitudinal modes and the highest frequency are less sure than the rest.", "The optical frequencies at Γ are without the shift of the longitudinal modes.", "The sums over the modes are given whether or not the crystal survives to each temperature, and leave out anharmonicity, thermal expansion and the spins' part.", "The sums also lack the part of the 4f electrons that are held in the core.", "An instability between the calculated wavevectors could be missed, as could a weak one to a uniform strain.", "The Debye temperature is that of a Debye spectrum with the same mean frequency, and can lie far from the usual one, which rests on the sound waves.", "The dispersion's lines are in the reciprocal axes of the conventional cell, and run from Γ up to the wave that doubles the primitive cell. A point with * is interpolated, which is least sure for the lowest branches, and can make a real mode imaginary. At ζ = 0 the longitudinal modes have their shift for that direction.", "Our tests of these vibrations against measurement had no crystal with a partly filled 4f shell in the core.", "The remaining notes are on the crystal's structure and ground state.", "Dy is calculated as trivalent, with its 4f electrons held in the core, so their moment and levels are left out. Its PAW file is pslibrary's, regenerated with an added f projector that was set by agreement with VASP.", "r²SCAN can choose the wrong magnetic order, or give one to a crystal that really has none."], "caution": "The crystal's structure or ground state is in some doubt; see the notes after the results.", "structure": {"cell": {"a": 9.545, "c": 6.142}, "sites": [["Dy", "6c", 0.156, 0.3768, 0], ["Ni", "2a", 0, 0, 0.3336], ["Al", "2b", "1/3", "2/3", 0.4254], ["S", "2b", "1/3", "2/3", 0.788], ["S", "6c", 0.0897, 0.5679, 0.2713], ["S", "6c", 0.101, 0.2322, 0.594]], "relaxed_in": "r²SCAN", "starting_structure": "a calculated one from the Materials Project"}, "values": {"has_imaginary_modes": false, "highest_frequency_cm-1": 500, "optical_frequencies_at_gamma_cm-1": [47, 69, 69, 70, 80, 80, 88, 88, 92, 95, 95, 97, 97, 100, 123, 123, 125, 141, 141, 145, 145, 152, 152, 154, 160, 166, 180, 187, 196, 196, 205, 205, 205, 208, 208, 215, 215, 215, 235, 235, 237, 237, 237, 249, 249, 249, 250, 250, 261, 264, 264, 272, 275, 275, 280, 294, 294, 294, 299, 299, 307, 367, 370, 447, 447, 461, 461, 484, 488], "highest_longitudinal_frequency_at_gamma_cm-1": 499, "frequencies_at_zone_boundary_cm-1": {"M": [42, 44, 50, 53, 69, 71, 73, 75, 78, 79, 86, 90, 91, 93, 95, 100, 104, 106, 125, 130, 141, 142, 143, 146, 147, 154, 161, 164, 177, 183, 189, 190, 195, 198, 201, 206, 207, 211, 218, 219, 229, 230, 236, 237, 240, 240, 245, 249, 250, 253, 253, 256, 261, 269, 271, 278, 279, 291, 294, 296, 302, 303, 305, 306, 368, 369, 447, 457, 461, 465, 485, 487], "L": [55, 55, 64, 64, 68, 68, 72, 72, 79, 79, 88, 88, 95, 95, 104, 104, 112, 112, 127, 127, 132, 132, 135, 135, 152, 152, 156, 156, 186, 186, 198, 198, 202, 202, 207, 207, 216, 216, 219, 219, 224, 224, 230, 230, 233, 233, 239, 239, 249, 249, 257, 257, 264, 264, 271, 271, 277, 277, 292, 292, 299, 299, 310, 310, 376, 376, 454, 454, 455, 455, 496, 496], "A": [55, 55, 59, 59, 62, 62, 68, 68, 70, 70, 95, 95, 101, 101, 105, 105, 116, 116, 126, 126, 130, 130, 137, 137, 151, 151, 155, 155, 181, 181, 200, 200, 201, 201, 207, 207, 215, 215, 219, 219, 221, 221, 231, 231, 236, 236, 249, 249, 250, 250, 253, 253, 262, 262, 272, 272, 280, 280, 290, 290, 300, 300, 308, 308, 376, 376, 453, 453, 454, 454, 498, 498]}, "dispersion_cm-1": {"(ζ, 0, 0)": {"ζ = 0": [0, 0, 0, 47, 69, 69, 70, 80, 80, 88, 88, 92, 95, 97, 97, 97, 100, 123, 125, 125, 141, 141, 145, 152, 152, 154, 158, 160, 166, 180, 187, 196, 196, 205, 205, 206, 208, 208, 215, 215, 229, 235, 237, 237, 237, 248, 249, 249, 250, 250, 251, 261, 264, 264, 272, 275, 280, 294, 294, 294, 298, 299, 304, 307, 367, 370, 447, 461, 461, 461, 484, 488], "ζ = 1/4*": [26, 28, 41, 52, 68, 70, 72, 74, 76, 86, 87, 91, 92, 94, 96, 98, 101, 119, 124, 127, 141, 142, 144, 149, 150, 153, 160, 162, 170, 182, 188, 193, 197, 200, 203, 206, 207, 211, 216, 218, 228, 233, 236, 238, 239, 242, 247, 248, 251, 252, 254, 258, 263, 267, 271, 276, 280, 292, 294, 295, 301, 301, 303, 307, 368, 370, 447, 458, 461, 464, 484, 488], "ζ = 1/2": [42, 44, 50, 53, 69, 71, 73, 75, 78, 79, 86, 90, 91, 93, 95, 100, 104, 106, 125, 130, 141, 142, 143, 146, 147, 154, 161, 164, 177, 183, 189, 190, 195, 198, 201, 206, 207, 211, 218, 219, 229, 230, 236, 237, 240, 240, 245, 249, 250, 253, 253, 256, 261, 269, 271, 278, 279, 291, 294, 296, 302, 303, 305, 306, 368, 369, 447, 457, 461, 465, 485, 487]}, "(ζ, ζ, 0)": {"ζ = 0": [0, 0, 0, 47, 69, 69, 70, 80, 80, 88, 88, 92, 95, 97, 97, 97, 100, 123, 125, 125, 141, 141, 145, 152, 152, 154, 158, 160, 166, 180, 187, 196, 196, 205, 205, 206, 208, 208, 215, 215, 229, 235, 237, 237, 237, 248, 249, 249, 250, 250, 251, 261, 264, 264, 272, 275, 280, 294, 294, 294, 298, 299, 304, 307, 367, 370, 447, 461, 461, 461, 484, 488], "ζ = 1/3*": [45, 53, 53, 54, 63, 63, 75, 75, 79, 82, 82, 85, 95, 95, 95, 101, 107, 107, 118, 137, 137, 141, 142, 142, 153, 153, 160, 165, 180, 180, 190, 190, 194, 200, 201, 201, 208, 208, 222, 222, 226, 234, 235, 235, 238, 244, 246, 246, 249, 249, 251, 258, 265, 265, 274, 279, 279, 290, 296, 299, 299, 304, 304, 306, 369, 369, 447, 459, 459, 465, 486, 486], "ζ = 1/2": [42, 44, 50, 53, 69, 71, 73, 75, 78, 79, 86, 90, 91, 93, 95, 100, 104, 106, 125, 130, 141, 142, 143, 146, 147, 154, 161, 164, 177, 183, 189, 190, 195, 198, 201, 206, 207, 211, 218, 219, 229, 230, 236, 237, 240, 240, 245, 249, 250, 253, 253, 256, 261, 269, 271, 278, 279, 291, 294, 296, 302, 303, 305, 306, 368, 369, 447, 457, 461, 465, 485, 487]}, "(0, 0, ζ)": {"ζ = 0": [0, 0, 0, 47, 69, 69, 70, 80, 80, 88, 88, 92, 95, 95, 97, 97, 101, 123, 123, 125, 141, 141, 145, 145, 152, 152, 154, 160, 171, 180, 196, 196, 196, 205, 205, 208, 208, 215, 215, 215, 230, 235, 235, 237, 237, 246, 249, 249, 249, 250, 250, 261, 264, 264, 275, 275, 277, 280, 294, 294, 299, 299, 307, 308, 369, 370, 447, 447, 461, 461, 488, 499], "ζ = 1/4*": [35, 35, 52, 62, 64, 67, 68, 72, 73, 80, 81, 90, 98, 100, 100, 101, 111, 123, 124, 124, 136, 139, 141, 148, 149, 151, 154, 155, 177, 180, 198, 199, 200, 200, 204, 210, 211, 213, 216, 225, 227, 228, 233, 233, 234, 241, 244, 245, 245, 255, 257, 258, 261, 266, 268, 275, 278, 281, 288, 295, 303, 304, 304, 306, 373, 373, 448, 449, 458, 459, 492, 500], "ζ = 1/2": [55, 55, 59, 59, 62, 62, 68, 68, 70, 70, 95, 95, 101, 101, 105, 105, 116, 116, 126, 126, 130, 130, 137, 137, 151, 151, 155, 155, 181, 181, 200, 200, 201, 201, 207, 207, 215, 215, 219, 219, 221, 221, 231, 231, 236, 236, 249, 249, 250, 250, 253, 253, 262, 262, 272, 272, 280, 280, 290, 290, 300, 300, 308, 308, 376, 376, 453, 453, 454, 454, 498, 498]}}, "density_of_states": {"bin_width_cm-1": 25, "percent_of_modes": [0, 2, 9, 10, 5, 8, 5, 7, 11, 11, 9, 7, 5, 0, 2, 1, 0, 1, 5, 3]}, "mean_frequency_cm-1": 211, "mean_frequency_by_element_cm-1": {"Dy": 100, "Ni": 153, "Al": 345, "S": 247}, "debye_temperature_of_the_mean_frequency_K": 404, "widest_gap_cm-1": 71, "branch_groups": [{"branches": 64, "range_cm-1": [0, 311], "kinetic_energy_percent": {"S": 59, "Dy": 28}}, {"branches": 2, "range_cm-1": [367, 376], "kinetic_energy_percent": {"S": 99}}, {"branches": 4, "range_cm-1": [447, 465], "kinetic_energy_percent": {"Al": 56, "S": 44}}, {"branches": 2, "range_cm-1": [484, 500], "kinetic_energy_percent": {"Al": 61, "S": 38}}], "zero_point_energy_meV_per_atom": 39.2, "vibrational_free_energy_meV_per_atom": {"50 K": 39, "100 K": 35, "200 K": 19, "298 K": -7, "600 K": -129, "1000 K": -349}, "vibrational_entropy_J_per_K_mol_atoms": {"50 K": 3.0, "100 K": 9.5, "200 K": 21.3, "298 K": 29.8, "600 K": 46.3, "1000 K": 58.8}, "isochoric_heat_capacity_J_per_K_mol_atoms": {"50 K": 5.8, "100 K": 13.2, "200 K": 20.2, "298 K": 22.5, "600 K": 24.3, "1000 K": 24.7}, "isochoric_specific_heat_at_298_K_J_per_g_K": 0.339, "mean_on_site_force_constant_N_per_m": {"Dy": 122, "Ni": 90, "Al": 225, "S": 129}, "rms_displacement_along_one_axis_at_298_K_Å": {"Dy": 0.089, "Ni": 0.09, "Al": 0.086, "S": 0.087}, "rms_displacement_along_one_axis_at_0_K_Å": {"Dy": 0.036, "Ni": 0.046, "Al": 0.05, "S": 0.05}, "rms_displacement_by_axis_at_298_K_Å": {"Dy": {"c": 0.088, "perpendicular to c": 0.089}, "Ni": {"c": 0.091, "perpendicular to c": 0.09}, "Al": {"c": 0.076, "perpendicular to c": 0.091}, "S": {"c": 0.086, "perpendicular to c": 0.088}}}, "ground_state": {"method": "r²SCAN", "program": "our DFT code", "energy_above_hull_meV_per_atom": 1, "magnetic_order_without_4f_moments": "antiferromagnetic"}, "notes_on_the_results": {"notes": ["The zone's boundary is listed only where a wave doubles the cell. The softest mode there has 80% of its kinetic energy on Dy and 17% on S, and moves the atoms mostly perpendicular to c. Dy moves furthest.", "The forces are those of its calculated antiferromagnetic order at 0 K.", "The remaining notes are on the crystal's structure and ground state.", "Without a U, the gap in r²SCAN of a compound with moments on an open d shell can be several times too narrow."]}, "run_times": {"this_property": ["Our DFT code, r²SCAN single point, 109 runs (spin-polarised): from 31 s (24 atoms, 72 k-points) to 3.0 min (48 atoms, 36 k-points) on 16 vCPUs, summing to 3.2 h.", "Our DFT code, PBEsol+U single point (24 atoms, 36 k-points, spin-polarised): 75 s on 4 vCPUs (AMD EPYC).", "Our DFT code, PBEsol+U single point (24 atoms, 96 k-points, spin-polarised): 38 s on 16 vCPUs (AMD EPYC).", "Our DFT code, PBEsol+U relaxation (24 atoms, 36 k-points, spin-polarised, 7 steps): 1.9 min on 16 vCPUs (AMD EPYC).", "Our DFT code, PBEsol+U single point with band energies, 2 runs (24 atoms, 96 k-points, spin-polarised): 80 s (bands at 41 k-points) and 93 s (bands at 59 k-points) on 16 vCPUs (AMD EPYC).", "Our DFT code, PBEsol+U DFPT permittivity and Born charges with their ground state (24 atoms, 45 k-points, 288-point k-mesh for the field's response in a reduced basis, spin-polarised): 5.8 min on 32 vCPUs (AMD EPYC).", "phonopy, phonon spectrum and thermal properties from given force constants (24 atoms): 4 s on 4 vCPUs (AMD EPYC).", "phonopy, phonon density of states from given force constants (24 atoms): 2 s on 4 vCPUs (AMD EPYC).", "phonopy, phonon dispersion from given force constants (24 atoms): 2 s on 4 vCPUs (AMD EPYC).", "Together these used 56 vCPU-hours."]}}